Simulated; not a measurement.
{"property": "capture of carriers at a defect's level", "host": "silicon", "formula": "Si", "space_group": "Fd-3m", "defect": "Y on a site of Si", "symbol": "Y_Si", "level": "(+1/0)", "series": ["Capture at the levels of Y_Si in silicon", "Capture at the (+1/0) level of Y_Si in silicon, alone and with a neighbouring defect", "Capture at the (+1/0) level of defects on a site of Si in silicon", "Capture at the (+1/0) level of Y on a group-IV site, in several hosts"], "method": "Every value is calculated by DFT, and not measured, in our plane-wave PAW DFT code. Each is under its method's name: the screened hybrid HSE06; DD-r²SCAN, which is r²SCAN with a share of 1/ε∞ = 0.089 of unscreened exact exchange; the middle-range hybrid HISS; or plain r²SCAN, whose gap is too narrow. The cell has 216 sites, on r²SCAN's lattice, with a shifted 2×2×2 k-mesh and smooth cutoffs centred on 300 eV (HSE06, DD-r²SCAN, HISS and r²SCAN). Each charge's start came from a search of many sites, shapes and spins in r²SCAN and HSE06. HSE06 relaxed those starts. To find two states that a downhill path joins, one charge's structure is then given the other charge and relaxed. Each method relaxed both states at those spins, and followed each along the line through the minima, with closed shells kept unpolarised. Lower electronic states were searched for at both minima's structures, and not at the other points. The points take a looser SCF tolerance than the default, which moved a test's energy by under 0.2 meV. Where the carrier leaves its orbital on the defect, the difference of the two curves is extended as a straight line. Levels have Kumagai and Oba's correction (Phys. Rev. B 89, 195205), and count from that method's own band edges. Cross-sections follow Alkauskas, Yan and Van de Walle (Phys. Rev. B 90, 075202), on each method's anharmonic curves. All take HSE06's electron–phonon coupling with the bands within 26 meV of the edge, uncorrected for the cell's charge, and a point charge's Sommerfeld factor at HSE06's harmonic mean mass. That analysis is by our own code. There is no spin–orbit coupling, dispersion term, vibrational entropy or narrowing of the gap by vibrations.", "lab_check": {"result": "This kind missed most of the marks that were set before it was compared with measurements. Only its levels passed. The figures are HSE06's, mostly for Si, Ge and GaN, and no gate oxide or silicon nitride was checked.", "levels": "Passed in HSE06 and DD-r²SCAN, and missed in the other two. 55 of 57 were found, and missed by 0.13 eV on average (10% of the gap), and by up to 0.67. DD-r²SCAN's missed by 0.13, HISS's by 0.18 and r²SCAN's by 0.28. Differences within a host missed by 0.14 eV, which is 90% of their mean size, though those over 0.2 eV had the right sign in 93% of pairs. The only three in oxides (Ga₂O₃ and ZnO) were all about 0.4 eV too shallow (34 to 71% of their depth). HSE06's gaps of GaN and AlN are 8% too narrow, and the other hybrids' 5 to 16% too wide. Oxides' gaps may be further off.", "relaxation_energies": "Missed. 20 were too large by 0.17 eV on average (53% of the measured mean), as an offset and not a factor, and the other hybrids' were larger still. In GaN about 0.07 eV of that comes from how the measured ones are defined. Changes within a host were good to 28%, and those over 0.1 eV had the right sign in 96% of pairs. Ten phonon energies were 37% too low, largely as they leave out the ions beyond the cell.", "light": "Missed. All 16 energies were too low, by 0.45 eV on average (17%; DD-r²SCAN's missed by 12% and HISS's by 11%) and by up to 1.3 in ZnO, though changes over 0.2 eV within a host all had the right sign. Ten widths in GaN were within 11% on average, but their order was unreliable.", "cross_sections": "Missed badly. 30 of 44 got a value. The 16 that release under three times their relaxation energy were off by a median factor of 10, and by up to 10⁵. The other 14 were off by a median factor of about 6,000, and by up to 10¹⁰ or more, nearly all too low, as were all 7 at attractive centres.", "barriers": "Missed. The cross-sections' own had a value for only 11, which missed by 0.02 eV on average, or as much as their size. Of the 16 classical barriers on the curves, 8 were under 0.1 eV, and the rest were 0.12 to 2.3 eV. So a high barrier or a small cross-section here doesn't show that the real capture is slow."}, "known_error": "A random sample, of 69 levels of 25 defects, was repeated in HSE06 in a cell about twice as large, at one k-point. In gaps over 2 eV the levels moved by 0.3% of the gap on average, the relaxation energies by 1.5% of their mean and the barriers by 5% of theirs. In narrower gaps those were 1.3%, 7% and 27%, the last mostly in a few cases. Cross-sections typically moved under twofold, but at worst by over 10⁵ (in Ge). By the later, fuller set of those repeats, about one in nine distances between the minima, and one in seven Huang–Rhys factors, moved by 10% or more. Searching 26 crossings in all coordinates changed their barriers by about 20% of their mean, and lowered 5 by over 0.1 eV. In a small cell, VASP's HSE06 repeated 172 sums of the two relaxation energies to 0.3% of their mean in the wider gaps, and to 0.5% in the narrower. In one more it ended in another electronic state, and was 55% higher. A barrier that rests on an extended curve is rough. Searching 47 defects again, with three times the random moves, found a state that was over 0.1 eV lower at 5 of their 154 stable charges (3%), all in oxides.", "definitions": "Q is the mass-weighted distance along the straight line from the higher charge's minimum (x = 0) to the lower's (x = 1). A charge's relaxation energy is its energy at the other's structure above its own minimum. Its phonon energy is from the cell's curvature along Q about that minimum, and its Huang–Rhys factor counts the phonons in its relaxation. A barrier on the curves is the least classical energy at which the two states meet, with the carrier at its band's edge. Tunnelling or a crossing off the line can make a real activation energy far lower, and a repulsive centre's field adds to it. Marcus's is (released − λ)²/4λ, for the mean relaxation energy λ, where the two are within twofold. A capture is inverted if it releases more than the final charge's relaxation energy. Light's energies are vertical ones, between the level and that band's edge. They're given where they lie in the gap and both charges keep the carrier on the defect, and don't show that it glows. A width is at half height, for a Gaussian. It takes one vibration along the line for all those in the cell, and so is narrower than they would give wherever soft and stiff ones both take part. A cross-section is for direct capture by many phonons alone, into one final structure, and is the coefficient over √(3kT/m), with the density-of-states mass. It leaves out capture through excited or hydrogen-like states, other vibrations, Auger capture and light, so a real one can be far larger. The carrier is taken to be in its band, though many oxides trap holes by themselves. A host's atom between the sites, with an empty site beside it, has sometimes just swung aside by about 1 Å, with its bonds whole. A small v is a vacancy.", "notes_with_values_in_HSE06_unless_they_name_another_method": ["Some of these results are doubtful; see the notes after them."], "band_gap_eV": {"HSE06": 1.14, "DD-r²SCAN": 1.15, "HISS": 1.42, "r²SCAN": 0.77}, "level_above_valence_band_eV": {"HSE06": 0.25, "DD-r²SCAN": 0.25, "HISS": 0.34, "r²SCAN": 0.14}, "distance_between_the_minima_u½Å": {"HSE06": 5.66, "DD-r²SCAN": 5.24, "HISS": 7.44, "r²SCAN": 4.69}, "longest_move_of_an_atom_Å": {"HSE06": 0.46, "DD-r²SCAN": 0.42, "HISS": 0.64, "r²SCAN": 0.39}, "states": [{"charge": 1, "net_spin_μB": 0, "structure_in_HSE06": "One Y lies 0.91 Å from a 4-fold site of Si, with 8 Si at 2.69 to 3.35 Å.", "relaxation_is_a_rough_one_from_an_extended_curve_in": "HISS", "relaxation_energy_eV": {"HSE06": 0.29, "DD-r²SCAN": 0.28, "HISS": 0.45, "r²SCAN": 0.21}, "phonon_energy_meV": {"HSE06": 10, "DD-r²SCAN": 10, "HISS": 10, "r²SCAN": 10}, "Huang_Rhys_factor": {"HSE06": 29.0, "DD-r²SCAN": 27.0, "HISS": 45.0, "r²SCAN": 22.0}}, {"charge": 0, "net_spin_μB": 1, "structure_in_HSE06": "One Si lies between the sites, with 3 Si at 2.33 to 2.35 Å and 1 Y at 2.80 Å. One Y lies 0.78 Å from a 4-fold site of Si, with 6 Si at 2.70 to 3.29 Å. A 4-fold site of Si is empty, 1.13 Å from the Si and 1.67 Å from the Y. Those two atoms are 2.80 Å apart.", "relaxation_energy_eV": {"HSE06": 0.15, "DD-r²SCAN": 0.13, "HISS": 0.17, "r²SCAN": 0.11}, "phonon_energy_meV": {"HSE06": 10, "DD-r²SCAN": 9, "HISS": 9, "r²SCAN": 9}, "Huang_Rhys_factor": {"HSE06": 16.0, "DD-r²SCAN": 14.0, "HISS": 19.0, "r²SCAN": 11.0}}], "electron_capture": {"reaction": "Y_Si(+1) + e⁻ → Y_Si(0)", "centre": "attractive", "energy_released_eV": {"HSE06": 0.89, "DD-r²SCAN": 0.9, "HISS": 1.08, "r²SCAN": 0.64}, "barrier_on_the_curves_eV": {"HSE06": "not found, as the level stops moving", "DD-r²SCAN": "not found, as the level stops moving", "HISS": "not found, as the level stops moving", "r²SCAN": "not found, as the level stops moving"}, "Marcus's_barrier_eV": {"HSE06": 0.51}, "emitted_light_eV": {"HSE06": 0.74, "DD-r²SCAN": 0.77, "HISS": 0.91, "r²SCAN": 0.53}, "its_width_at_0_K_eV": {"HSE06": 0.03, "DD-r²SCAN": 0.03, "HISS": 0.03, "r²SCAN": 0.03}, "no_cross_section": "The curves give none."}, "hole_capture": {"reaction": "Y_Si(0) + h⁺ → Y_Si(+1)", "centre": "neutral", "energy_released_eV": {"HSE06": 0.25, "DD-r²SCAN": 0.25, "HISS": 0.34, "r²SCAN": 0.14}, "barrier_rests_on_an_extended_curve_in": "HISS", "barrier_on_the_curves_eV": {"HSE06": 0.0, "DD-r²SCAN": 0.0, "HISS": 0.01, "r²SCAN": 0.01}, "Marcus's_barrier_eV": {"HSE06": 0.0}, "absorbed_light_that_frees_the_carrier_eV": {"HSE06": 0.4, "DD-r²SCAN": 0.38, "HISS": 0.51, "r²SCAN": 0.24}, "direct_multiphonon_cross_section_at_300_K_cm²": {"HSE06": 3.8e-15, "DD-r²SCAN": 3.3e-15, "r²SCAN": 1.8e-15}, "its_range_among_the_hybrids_in_decades": 0.1, "in_HSE06": {"coupling_eV_per_u½Å": 0.0039, "coupling_taken_at": "Y_Si(+1)", "Sommerfeld_factor_at_300_K": 1.0, "coefficient_at_300_K_cm³_per_s": 6e-08, "cross_section_cm²": {"150 K": 7.3e-15, "450 K": 2.6e-15}, "its_activation_energy_near_300_K_eV": -0.02}}, "agreement_between_methods": {"the_level_lies": {"in the gap's lower half": "HSE06, DD-r²SCAN, HISS and r²SCAN"}, "the_electron's_capture_is": {"inverted": "HSE06, DD-r²SCAN, HISS and r²SCAN"}, "the_hole's_capture_is": {"not inverted": "HSE06, DD-r²SCAN, HISS and r²SCAN"}, "range_of_λ_among_the_hybrids_as_percent_of_its_mean": 44}, "atoms_in_HSE06": {"orbital_that_takes_the_carrier": "By Löwdin's projections at x = 0.5 and one k-point, which can make like atoms differ, it has 30% on Si2 (mostly p) and 17% on Si1 (mostly p), and 10% on the half of the atoms that is furthest from the defect.", "bonds_and_near_distances_that_change_most_Å_from_+1_to_0": ["Si6–Y1 3.343 → 3.691", "Si8–Y1 3.345 → 3.691", "Si2–Y1 2.694 → 2.800", "Si7–Y1 3.345 → 3.289", "Si5–Y1 3.342 → 3.290", "Si4–Y1 2.858 → 2.808"], "columns": "atom | place at x = 0, in Å from the defect's middle | move to x = 1, in Å | moments at x = 0 and 1, in μB", "nearest_atoms": ["Y1 | 0.00 0.00 0.00 | -0.23 0.28 0.27 | 0.00 0.06", "Si1 | 0.75 -1.83 -1.83 | -0.24 0.27 0.27 | 0.00 0.04", "Si2 | 0.75 1.83 1.83 | 0.32 0.20 0.20 | 0.00 0.32", "Si3 | -2.18 -1.31 1.31 | -0.08 -0.04 0.05 | 0.00 0.00", "Si4 | -2.17 1.31 -1.31 | -0.08 0.05 -0.04 | 0.00 0.00", "Si5 | 1.84 -0.01 2.79 | 0.03 -0.04 -0.01 | 0.00 0.03", "Si6 | 1.84 -2.79 0.01 | -0.02 0.02 -0.06 | 0.00 0.01", "Si7 | 1.84 2.79 -0.01 | 0.03 -0.01 -0.04 | 0.00 0.03", "Si8 | 1.84 0.01 -2.79 | -0.02 -0.06 0.02 | 0.00 0.01"]}, "curves_in_HSE06": {"columns": "x | Q in u½Å | the cell's energy in eV above its own minimum, of Y_Si(+1) | of Y_Si(0). Brackets mark a point that the curve leaves out, as one charge's electrons are changing their state there or before it, and a dash one that wasn't obtained.", "points": ["-2.01 | -11.39 | 2.564 | –", "-1.55 | -8.78 | 1.423 | (1.196)", "-1.11 | -6.27 | 0.647 | (0.546)", "-0.65 | -3.70 | 0.194 | (0.265)", "0.00 | 0.00 | 0.000 | 0.154", "0.25 | 1.41 | 0.021 | 0.111", "0.50 | 2.83 | 0.080 | 0.061", "0.75 | 4.24 | 0.169 | 0.019", "1.00 | 5.66 | 0.288 | 0.000", "1.66 | 9.39 | (0.730) | 0.223", "2.04 | 11.52 | (1.117) | 0.641", "2.45 | 13.85 | – | 1.390", "2.96 | 16.73 | – | 2.801"]}, "host_crystal": {"primitive_cell_Å": ["0.0000 2.7221 -2.7221", "-2.7221 -2.7221 0.0000", "0.0000 2.7221 2.7221"], "supercell_matrix": [[-3, -6, -3], [-3, 0, 3], [-3, 0, -3]], "nearest_image_Å": 16.3, "means_over_directions_in_HSE06": {"optical_permittivity": 11.22, "static_permittivity": 11.2}, "masses_of_one_band_and_valley_in_HSE06": {"electron": {"density_of_states": 0.32, "harmonic_mean": 0.26}, "hole": {"density_of_states": 0.57, "harmonic_mean": 0.22}}}, "notes_on_the_results": {"notes_with_values_in_HSE06_unless_they_name_another_method": ["In HSE06, DD-r²SCAN, HISS and r²SCAN the level stops moving along the line before it reaches the conduction band. An excited state, which an extended curve may follow, or other motions could still take it there, so this doesn't show that electrons are captured slowly.", "In HISS an atom ended over 0.25 Å from its start, so the values are for another structure than HSE06's.", "In HISS an atom moves by over 0.6 Å, so one straight vibration describes the change only roughly."]}, "run_times": ["HSE06 relaxation and search for lower electronic states in our DFT code, 2 runs (216 atoms): 40 to 136 s each on one H200.", "HSE06 relaxation and search for lower electronic states in our DFT code (216 atoms): 48 s on one H100.", "HSE06 in our DFT code: both charges' relaxations, the points of both curves, and the searches for lower electronic states (216 atoms): 445 s on one H200.", "HSE06 relaxation of the perfect supercell, and band edges in the primitive cell, in our DFT code (216 atoms): 23 s on one H200.", "HSE06 electron–phonon couplings with the band edges in our DFT code (216 atoms): 186 s on one H200.", "DD-r²SCAN in our DFT code: both charges' relaxations, the points of both curves, and the searches for lower electronic states (216 atoms): 449 s on one H200.", "DD-r²SCAN relaxation of the perfect supercell, and band edges in the primitive cell, in our DFT code (216 atoms): 19 s on one H200.", "HISS in our DFT code: both charges' relaxations, the points of both curves, and the searches for lower electronic states (216 atoms): 456 s on one H200.", "HISS relaxation of the perfect supercell, and band edges in the primitive cell, in our DFT code (216 atoms): 29 s on one H100.", "r²SCAN in our DFT code: both charges' relaxations, the points of both curves, and the searches for lower electronic states (216 atoms): 1,997 s on 32 vCPUs (AMD EPYC).", "r²SCAN relaxation of the perfect supercell, and band edges in the primitive cell, in our DFT code (216 atoms): 36 s on 32 vCPUs (AMD EPYC)."]}